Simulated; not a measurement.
{"formula": "CrV(PO4)2F2", "space_group": "P-1", "property": "dielectric response", "method": {"name": "r²SCAN+U (U = 1 eV on Cr and 1 eV on V) finite displacements for the vibrations and the Born charges, by forces and Berry phases, and HSE06 perturbation theory for the electronic permittivity, at 0 K, in its magnetic order", "program": "dft", "known_error": "In our tests of this method on magnetic insulators in which HSE06 gave a value, most of them with a U, the electronic permittivity was typically 5% from the measured one (12 crystals, whose mean errors reached 10%), and the static one typically 7% (15, many measured at room temperature, whose mean errors reached 21%)."}, "notes": ["Perturbation theory here doesn't take r²SCAN with spin, so the electronic permittivity is HSE06's, on the same structure.", "The indices and the reflectance, at normal incidence, hold well below the gap and above the vibrations, and the polarisability is by Clausius and Mossotti's relation. A single permittivity is a mean over directions, and the single index and the reflectance follow from the mean electronic permittivity. The principal indices are listed lowest first, and the birefringence is their spread.", "Tensors have x along a and y in the plane of a and b, and a Born tensor is that of the atom at its site's listed position, with a row for each direction of the field. An element's sites are numbered in the structure's order.", "The listed frequencies are harmonic, at Γ and transverse, with each degenerate set given once. Stability away from Γ wasn't calculated.", "The remaining notes are on the crystal's structure and ground state.", "In our tests on oxides, the gap in r²SCAN with a U missed measured ones by 0.5 eV on average, and was about as often too wide as too narrow.", "r²SCAN+U can choose the wrong magnetic order, or give one to a crystal that really has none."], "caution": "Some of these results are doubtful; see the notes after them.", "structure": {"cell": {"a": 5.024, "b": 5.155, "c": 7.194, "alpha": 110.24, "beta": 107.73, "gamma": 93.76}, "sites": [["Cr", "1a", 0, 0, 0], ["V", "1h", 0.5, 0.5, 0.5], ["P", "2i", 0.0838, 0.3736, 0.7486], ["O", "2i", 0.1484, 0.1385, 0.8236], ["O", "2i", 0.1646, 0.6648, 0.9207], ["O", "2i", 0.2471, 0.3665, 0.5943], ["O", "2i", 0.2399, 0.6855, 0.3858], ["F", "2i", 0.3539, 0.1865, 0.2428]], "relaxed_in": "r²SCAN+U (U = 1 eV on Cr and 1 eV on V)", "starting_structure": "a calculated one from the Materials Project"}, "values": {"static_permittivity": 16.3, "electronic_permittivity": 4.1, "ionic_permittivity": 12.2, "refractive_index": 2.02, "principal_refractive_indices": [1.791, 2.016, 2.241], "birefringence": 0.45, "reflectance_below_the_gap": 0.115, "electronic_polarisability_Å3_per_formula_unit": 19.8, "static_permittivity_tensor": [[30.1, 1.39, -0.3], [1.39, 8.23, -1.21], [-0.3, -1.21, 10.6]], "electronic_permittivity_tensor": [[4.92, 0.14, -0.27], [0.14, 3.54, -0.45], [-0.27, -0.45, 3.84]], "born_charges_e": [{"site": "Cr", "mean": 3.79, "tensor": [[2.6, 0.03, 0.21], [0.78, 4.32, -0.4], [-0.41, 0.5, 4.46]]}, {"site": "V", "mean": 6.55, "tensor": [[8.97, 0.12, 0.72], [0.5, 5.17, 0.28], [-0.61, -1.52, 5.51]]}, {"site": "P", "mean": 5.05, "tensor": [[6.57, 0.84, -0.81], [-0.39, 4.35, -0.9], [0.19, -1.0, 4.23]]}, {"site": "O1", "mean": -2.05, "tensor": [[-1.46, -0.66, 0.36], [-0.28, -2.98, 1.07], [0.26, 1.28, -1.71]]}, {"site": "O2", "mean": -1.92, "tensor": [[-1.71, 0.43, 0.36], [0.44, -2.02, -0.42], [0.39, -0.93, -2.04]]}, {"site": "O3", "mean": -2.57, "tensor": [[-4.69, -2.04, 1.65], [-1.05, -1.49, 0.57], [1.39, 0.97, -1.53]]}, {"site": "O4", "mean": -2.32, "tensor": [[-3.7, 1.56, -1.45], [0.9, -1.75, 0.6], [-1.17, 0.98, -1.52]]}, {"site": "F", "mean": -1.36, "tensor": [[-0.79, -0.21, -0.58], [-0.25, -0.86, -0.84], [-0.54, -0.8, -2.43]]}], "infrared_active_frequencies_cm-1": [153, 183, 201, 241, 260, 263, 294, 330, 365, 376, 417, 458, 474, 488, 549, 608, 663, 818, 951, 1068, 1127], "permittivity_that_each_adds": [0.04, 0.4, 0.97, 1.47, 2.42, 1.7, 0.55, 0.35, 0.42, 1.04, 0.28, 0.19, 0.43, 0.32, 0.16, 0.03, 0.06, 0.78, 0.34, 0.05, 0.2], "other_optical_frequencies_cm-1": [126, 138, 170, 228, 272, 304, 323, 386, 414, 451, 519, 548, 593, 609, 851, 1036, 1099, 1144], "highest_polar_longitudinal_frequency_cm-1": 1243}, "ground_state": {"method": "r²SCAN+U", "program": "dft", "energy_above_hull_meV_per_atom": 49, "magnetic_order": "ferromagnetic", "kind_of_order_is_decided_in_this_method": false}, "notes_on_the_results": {"notes": ["Of the 12.2 that the ions add to the mean permittivity, 2.42 comes from the vibration at 260 cm⁻¹ (kinetic energy 47% O, 23% V and 22% F), 1.70 from that at 263 cm⁻¹ (35% O, 28% F and 21% V) and 1.47 from that at 241 cm⁻¹ (50% F, 26% O and 10% V). The lowest vibration that adds 0.1 or more is at 183 cm⁻¹ (73% O and 14% V), and adds 0.40. The polar vibrations' mean frequency, weighted by what each adds and taken over inverse squares, is 285 cm⁻¹.", "The lowest optical vibration's kinetic energy is 60% O, 22% F and 18% P, and the highest one's 60% O and 40% P.", "Where the gap without exact exchange is narrow or closed, as it is here, HSE06's electronic permittivity can be far off.", "The structure's symmetry forbids piezoelectricity.", "For comparison, the crystal was relaxed again and calculated wholly in PBEsol, with a U of 2.8 eV on Cr and 2.4 eV on V. Its volume there is 0.8% larger. Its gap on the k-mesh is then 0.65 eV. That gives a mean electronic permittivity of 5.63 and a static one of 18.2, with the lowest vibration at 119 cm⁻¹. That relaxation, and any run in PBEsol with phonons or Berry phases, count in this record's times, but not in its values.", "The remaining notes are on the crystal's structure and ground state.", "The magnetic order is undecided, since the lowest states are too close to rank with confidence.", "The gap depends on the order: in r²SCAN+U and on the same k-points, another state, with opposed spins and no net moment, has a gap that is 0.09 eV wider."]}, "run_times": {"this_property": ["r²SCAN+U finite-difference Γ-point phonons with their ground state (14 atoms, 280 k-points, spin-polarised): 12 min on 16 vCPUs (AMD EPYC).", "r²SCAN+U single point with Berry-phase polarisation, 43 runs (14 atoms, 336 k-points, spin-polarised): 16 to 78 s each on 16 vCPUs, summing to 27 min.", "HSE06 single point (14 atoms, 60 k-points, spin-polarised): 37 s on 16 vCPUs (AMD EPYC).", "HSE06 DFPT permittivity and Born charges with their ground state (14 atoms, 60 k-points, further k-points of its own for the field's response, spin-polarised): 5.2 min on 32 vCPUs (Intel Xeon).", "PBEsol+U single point (14 atoms, 72 k-points, spin-polarised): 17 s on 4 vCPUs (AMD EPYC).", "PBEsol+U single point, 2 runs (14 atoms, spin-polarised): 18 s (280 k-points) and 19 s (320 k-points) on 16 vCPUs (AMD EPYC).", "PBEsol+U relaxation (14 atoms, 120 k-points, spin-polarised, 7 steps): 27 s on 16 vCPUs (AMD EPYC).", "PBEsol+U single point with band energies, 3 runs (14 atoms, 280 k-points, spin-polarised): from 18 s (bands at 59 k-points) to 31 s (bands at 430 k-points) on 16 vCPUs (AMD EPYC), summing to 68 s.", "PBEsol+U DFPT Γ-point phonons, permittivity and Born charges with their ground state (14 atoms, 280 k-points, further k-points of its own for the field's response, spin-polarised): 3.5 min on 16 vCPUs (Intel Xeon).", "Together these used 15 vCPU-hours."]}}